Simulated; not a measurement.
{"formula": "CaLa2Pt", "space_group": "R3m", "property": "magnetic ground state among collinear orders", "method": {"name": "r²SCAN", "program": "dft", "known_error": "On metals with no moment on V to Ni or in an f shell in our tests, it told rightly whether a magnet has a net moment or is an antiferromagnet in 4 of 7, gave moments to 7 of 18 that have no magnetic order, and made weak magnets' moments several times too large. Its competing phases and elements may have used any of our builds. Put on one zero, their energies agreed within 0.13 meV per atom in nine of ten, but about one magnetic run in fifty ended in another state."}, "notes": ["The moments are spins alone, and a site's is that within a sphere whose radius is about 0.4 of its atom's shortest bond.", "A label such as La1 counts that element's sites, in the structure's order.", "The values with spin–orbit coupling rest on a further run, with no atom moved and the spins started along c. All the others leave it out.", "The polarisation is averaged over about 0.1 eV.", "r²SCAN can give a metal moments that are too large, or that the real one lacks, and can choose the wrong order."], "caution": "Some of these results are doubtful; see the notes after them.", "values": {"magnetic_order": "ferrimagnetic", "kind_of_order_is_decided_in_this_method": false, "net_moment_μB_per_formula_unit": 0.11, "magnetisation_T": 0.009, "site_moments_μB": {"La1": 0.06, "La2": -0.05}, "spin_polarisation_at_fermi_level_percent": 13, "with_spin_orbit": {"net_spin_moment_μB_per_formula_unit": 0.08}, "without_it_on_the_same_k_points": {"net_spin_moment_μB_per_formula_unit": 0.11}, "list_of_orders": [{"order": "weak moments", "energy_meV_per_magnetic_atom": 0}, {"order": "spins opposed in all of the Ca–Ca pairs at 10.30 Å (0.2 μB on Ca)", "energy_meV_per_magnetic_atom": 5.4}, {"order": "no moments", "energy_meV_per_magnetic_atom": 29}]}, "structure": {"cell": {"a": 4.186, "c": 30.01}, "sites": [["Ca", "3a", 0, 0, 0], ["La", "3a", 0, 0, 0.2224], ["La", "3a", 0, 0, 0.4459], ["Pt", "3a", 0, 0, 0.8347]], "relaxed_in": "r²SCAN", "starting_structure": "a calculated one from the Alexandria database"}, "ground_state": {"method": "r²SCAN", "program": "dft", "energy_above_hull_meV_per_atom": 86}, "notes_on_the_results": {"notes": ["By their coarse meshes of k-points, the list's energies can be several meV off.", "The magnetic order is undecided, since the lowest states are too close to rank with confidence. The values are for one of them. Spins are opposed in all of the La1–La2 pairs at 4.09 Å and in none of the La1–La1 pairs at 4.19 Å.", "This is the lowest state found from six collinear starts. The list's distances and energies, per La, are from rougher runs with fewer k-points, on the structure relaxed from parallel spins. With the two compared states relaxed and with the full k-points, the best other state whose large spins aren't parallel (spins opposed in all of the pairs at 10.30 Å) lies 3.9 meV per La higher."]}}